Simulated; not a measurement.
{"material": "ZrC on InGaAs₂(110)", "family": "semiconductors under one contact", "design": {"semiconductor": "InGaAs2", "face": "(110)", "contact": "ZrC"}, "name": "ZrC on InGaAs₂(110)", "semiconductor": "InGaAs2", "semiconductor_face": "(110)", "contact": "ZrC", "contact_structure": "rock salt", "contact_space_group": "Fm-3m", "spin": "none, so any magnetic order is left out", "terminating_element": null, "segregated_element": null, "method": "Periodic cells of alternating semiconductor and contact, each with two interfaces and its own orientation of the contact, which takes the strain. The learned potential PET-MAD chose each cell's endings and arrangement. Our DFT code then relaxed all but the semiconductor's middle in r²SCAN (PAW, 480 eV). A barrier joins r²SCAN's Fermi level to the bulk's HSE06 band edges through the electrostatic potential in that middle, with spin–orbit coupling in the valence edge. It and the interface energy are means of the cell's two interfaces. The interface energy is against the bulk semiconductor and the strained contact, whose strain energy is the learned potential's, at the chemical potentials given, which are in the middle of any range that is left free, and against the pure element for any added atoms. That with no reservoir has each cell at the potentials that favour it least, of those that the two crystals allow with the difference between the two mixed elements held as given. A relaxation has settled once its forces are under 0.12 eV/Å and the next step promises under 0.03 eV, or once they are under 0.35 eV/Å and two steps have gained under 0.03 eV.", "check_against_measurements": {"summary": "The calculated electron barriers were compared with 84 published values, for cleanly laid metals and a few silicides on 16 semiconductors, and their difference between two semiconductors under one contact was 0.42 eV off (root mean square), or 0.38 eV without two partly finished cases. Diamond, SiC, GaN and ZnO were then set aside, as their barriers had been 0.6 to 1.2 eV off in separate checks of changing the contact, and on the other eleven it was 0.30 eV off, against 0.58 eV for predicting none, with barriers that were 0.16 eV too low on average, and nearly 0.4 eV on ZnS, ZnTe and CdTe. The difference between two contacts on one III–V crystal was worse than predicting none, and so was that between two nitrides or other such compounds on Si or Ge. On Ge, counting a later comparison, six of the seven contacts that were calculated under 0.35 eV measure 0.49 to 0.60. The ordered alloys, InAs, GaSb, AlSb, AlP, BP, BAs, BeTe, CdSe, the polar faces of CdS, compound contacts on any of these but Si and Ge, hole barriers, interface energies and the effect of changing the face are unchecked.", "properties": {"electron barrier": {"bar": "missed, with an error in a change of 0.42 eV, against a bar of 0.40 and 1.50 for predicting no change, once two partly finished cases are counted", "least_change_taken_as_resolved": "0.45 eV"}}, "failed": {"a barrier's change between two contacts on one III–V crystal": "an error in a change of 0.22 eV, against a bar of 0.40 and 0.17 for predicting no change", "a barrier's change between two nitrides or other such compounds on Si or Ge": "an error in a change of 0.36 eV, against a bar of 0.40 and 0.26 for predicting no change"}}, "notes": ["arsenic's chemical potential is against its layers as r²SCAN relaxed them, which lie much further apart than in grey arsenic", "every interface is clean and at 0 K; the search lets the outer 3 to 4 Å of each crystal mix, which for a reactive metal can take up most or all of the contact, as that may be only 11 Å thick", "the search is short and can miss the lowest arrangement, and the barriers have no image lowering or band bending", "the k-mesh is shifted to leave out the zone's centre, so states at a band's very edge aren't sampled; a negative barrier means that the Fermi level lies in the band, and its size is rough", "VASP supplied the band edges' small steps from the k-mesh to the true extrema, and the spin–orbit shift", "the two mixed elements' chemical potentials differ as the energies of formation of InAs and GaAs do, or as nearly as the contact allows", "InGaAs₂ is an ordered crystal, which stands for the alloy with equal parts"], "caution": "Some of these results are doubtful; see the notes after them.", "electron_barrier_eV": -0.19, "hole_barrier_eV": 0.71, "hse06_band_gap_eV": 0.52, "interface_energy_J_per_m2": 0.46, "interface_energy_with_no_reservoir_J_per_m2": 1.43, "values_are": "means over the cells", "cells_without_a_result": 0, "barrier_standard_error_eV": 0.15, "barrier_standard_error_is": "from the difference between a cell's two interfaces", "chemical_potentials_against_the_elements_eV": {"In": -0.36, "Ga": -0.49, "As": -0.36, "Zr": -1.07, "C": -1.07}, "cells": [{"contact_face": "(111)", "contact_strains_percent": [2.6, -0.2], "area_angstrom2": 98.4, "formula": "C50As48Ga24In23Zr60", "electron_barrier_eV": -0.21, "hole_barrier_eV": 0.73, "interface_energy_J_per_m2": 0.3, "rough_electron_barriers_at_the_semiconductors_upper_and_lower_faces_from_the_field_in_its_middle_eV": [-0.11, -0.31], "depth_of_the_deepest_atom_whose_bonding_differs_from_the_bulks_angstrom": 3.9, "k_mesh": [4, 2, 1], "largest_force_eV_per_angstrom": 0.102, "relaxation_settled": true, "thickest_mixed_layer_angstrom": 0.0, "contact_atoms": 110, "contact_atoms_over_3.6_angstrom_from_the_semiconductors": 87, "structure_from_the_learned_potential": {"lattice_angstrom": [[0.0, 5.92, 0.0], [-16.617, 0.0, 0.0], [-2.721, 0.14, 39.638]], "species": ["Zr", "Zr", "Zr", "Zr", "Zr", "Zr", "Zr", "Zr", "Zr", "Zr", "C", "C", "C", "C", "C", "C", "C", "C", "C", "C", "Zr", "Zr", "Zr", "Zr", "Zr", "Zr", "Zr", "Zr", "Zr", "Zr", "As", "As", "As", "As", "As", "As", "Ga", "Ga", "Ga", "Ga", "In", "In", "In", "As", "As", "As", "As", "In", "Ga", "Ga", "Ga", "Ga", "As", "As", "As", "As", "As", "In", "As", "In", "As", "In", "As", "In", "Ga", "As", "Ga", "As", "Ga", "As", "Ga", "As", "As", "In", "As", "In", "As", "In", "As", "In", "Ga", "As", "Ga", "As", "Ga", "As", "Ga", "As", "As", "In", "As", "In", "As", "In", "As", "In", "Ga", "As", "Ga", "As", "Ga", "As", "Ga", "As", "As", "As", "As", "In", "In", "In", "As", "In", "Ga", "Ga", "Ga", "Ga", "In", "In", "In", "As", "As", "As", "As", "As", "As", "Zr", "Zr", "Zr", "Zr", "Zr", "Zr", "Zr", "Zr", "Zr", "Zr", "C", "C", "C", "C", "C", "C", "C", "C", "C", "C", "Zr", "Zr", "Zr", "Zr", "Zr", "Zr", "Zr", "Zr", "Zr", "Zr", "C", "C", "C", "C", "C", "C", "C", "C", "C", "C", "Zr", "Zr", "Zr", "Zr", "Zr", "Zr", "Zr", "Zr", "Zr", "Zr", "C", "C", "C", "C", "C", "C", "C", "C", "C", "C", "Zr", "Zr", "Zr", "Zr", "Zr", "Zr", "Zr", "Zr", "Zr", "Zr", "C", "C", "C", "C", "C", "C", "C", "C", "C", "C"], "cartesian_positions_angstrom": [[-12.185, 1.854, -16.494], [-15.508, 1.871, -16.483], [-10.519, 4.816, -16.482], [-13.853, 4.812, -16.485], [-8.86, 1.854, -16.468], [-5.533, 1.875, -16.436], [-2.211, 1.882, -16.438], [-0.558, 4.831, -16.441], [-7.188, 4.83, -16.434], [-3.87, 4.837, -16.413], [-12.195, 5.779, -15.05], [-10.53, 2.82, -15.042], [-13.875, 2.826, -15.035], [-8.873, 5.803, -15.012], [-15.508, 5.784, -15.017], [-7.158, 2.846, -14.976], [-5.536, 5.802, -14.94], [-2.194, 5.793, -14.938], [-0.55, 2.885, -14.943], [-3.858, 2.896, -14.912], [-13.836, 0.855, -13.894], [-12.172, 3.794, -13.875], [-8.893, 3.796, -13.847], [-0.503, 0.909, -13.844], [-10.552, 0.832, -13.838], [-15.476, 3.833, -13.824], [-3.873, 0.92, -13.797], [-7.229, 0.906, -13.803], [-5.545, 3.832, -13.76], [-2.196, 3.844, -13.754], [-10.502, 4.72, -11.956], [-9.005, 1.872, -11.771], [-5.581, 1.741, -11.759], [-12.508, 1.924, -11.708], [-15.248, 1.914, -11.722], [-2.056, 1.469, -11.638], [-12.897, 5.34, -11.492], [-8.045, 5.435, -11.472], [-0.069, 5.51, -11.476], [-3.979, 5.517, -11.427], [-10.343, 2.943, -9.542], [-6.145, 2.902, -9.412], [-2.076, 2.947, -9.414], [-4.12, 4.56, -9.237], [-0.05, 4.601, -9.246], [-8.2, 4.505, -9.225], [-12.549, 4.478, -9.208], [-14.648, 2.952, -9.271], [-8.285, 5.937, -7.24], [-12.456, 5.928, -7.245], [-4.134, 5.953, -7.205], [-0.041, 5.955, -7.198], [-10.377, 1.377, -7.371], [-2.082, 1.396, -7.298], [-6.202, 1.359, -7.294], [-14.564, 1.32, -7.26], [-12.462, 4.557, -5.193], [-14.54, 2.96, -5.193], [-8.308, 4.557, -5.193], [-10.385, 2.96, -5.193], [-4.154, 4.557, -5.193], [-6.231, 2.96, -5.193], [-16.617, 4.557, -5.193], [-2.077, 2.96, -5.193], [-12.462, 0.0, -3.116], [-14.54, 1.363, -3.116], [-8.308, 0.0, -3.116], [-10.385, 1.363, -3.116], [-4.154, 0.0, -3.116], [-6.231, 1.363, -3.116], [-16.617, 0.0, -3.116], [-2.077, 1.363, -3.116], [-12.462, 4.557, -1.038], [-14.54, 2.96, -1.038], [-8.308, 4.557, -1.038], [-10.385, 2.96, -1.038], [-4.154, 4.557, -1.038], [-6.231, 2.96, -1.038], [-16.617, 4.557, -1.038], [-2.077, 2.96, -1.038], [-12.462, 0.0, 1.038], [-14.54, 1.363, 1.038], [-8.308, 0.0, 1.038], [-10.385, 1.363, 1.038], [-4.154, 0.0, 1.038], [-6.231, 1.363, 1.038], [-16.617, 0.0, 1.038], [-2.077, 1.363, 1.038], [-12.462, 4.557, 3.116], [-14.54, 2.96, 3.116], [-8.308, 4.557, 3.116], [-10.385, 2.96, 3.116], [-4.154, 4.557, 3.116], [-6.231, 2.96, 3.116], [-16.617, 4.557, 3.116], [-2.077, 2.96, 3.116], [-12.462, 0.0, 5.193], [-14.54, 1.363, 5.193], [-8.308, 0.0, 5.193], [-10.385, 1.363, 5.193], [-4.154, 0.0, 5.193], [-6.231, 1.363, 5.193], [-16.617, 0.0, 5.193], [-2.077, 1.363, 5.193], [-12.474, 4.374, 6.998], [-4.108, 4.385, 7.039], [-8.303, 4.434, 7.15], [-14.625, 2.85, 7.372], [-6.195, 2.819, 7.349], [-10.402, 2.8, 7.361], [0.021, 4.64, 7.484], [-1.918, 2.86, 7.484], [-4.493, 5.746, 8.98], [-12.194, 5.616, 9.02], [-8.312, 5.617, 9.264], [-0.31, 5.291, 9.961], [-5.198, 2.183, 10.0], [-11.25, 2.029, 9.998], [-14.776, 1.887, 10.011], [-1.16, 1.905, 10.217], [-8.261, 1.933, 10.358], [-6.362, 4.789, 10.443], [-10.242, 4.771, 10.453], [-2.914, 4.708, 10.474], [-13.879, 4.713, 10.487], [-8.264, 5.911, 12.434], [-1.604, 5.975, 12.478], [-4.904, 5.916, 12.463], [-3.246, 2.965, 12.479], [-9.903, 2.95, 12.512], [-6.631, 2.948, 12.508], [-16.561, 3.015, 12.484], [-11.627, 5.928, 12.5], [-13.256, 2.992, 12.546], [-14.938, 5.956, 12.565], [-8.261, 3.951, 13.658], [-6.594, 0.965, 13.642], [-9.936, 0.965, 13.65], [-4.917, 3.952, 13.638], [-1.599, 3.969, 13.649], [-3.261, 1.0, 13.649], [-11.589, 3.97, 13.671], [-16.582, 1.07, 13.681], [-13.267, 1.009, 13.687], [-14.91, 3.975, 13.707], [-6.591, 4.936, 15.112], [-4.933, 1.974, 15.112], [-9.921, 4.939, 15.122], [-8.258, 1.958, 15.128], [-3.27, 4.941, 15.115], [-1.61, 1.996, 15.126], [-11.58, 1.979, 15.138], [-14.914, 2.005, 15.148], [-16.578, 4.954, 15.146], [-13.249, 4.951, 15.153], [-14.911, 5.942, 16.443], [-13.238, 2.98, 16.443], [-1.619, 5.942, 16.428], [-16.574, 2.991, 16.439], [-4.935, 5.932, 16.42], [-3.283, 2.978, 16.424], [-8.252, 5.928, 16.426], [-6.597, 2.964, 16.421], [-11.577, 5.937, 16.438], [-9.914, 2.965, 16.429], [-1.622, 3.968, 17.808], [-16.573, 1.009, 17.81], [-4.94, 3.963, 17.802], [-3.281, 1.006, 17.803], [-8.252, 3.959, 17.805], [-6.593, 1.0, 17.806], [-11.572, 3.963, 17.811], [-9.912, 1.0, 17.812], [-14.905, 3.97, 17.814], [-13.239, 1.007, 17.814], [-16.574, 4.955, 19.152], [-14.906, 1.993, 19.153], [-3.284, 4.953, 19.155], [-1.623, 1.994, 19.152], [-6.596, 4.95, 19.161], [-4.941, 1.992, 19.158], [-9.909, 4.95, 19.161], [-8.25, 1.989, 19.162], [-13.237, 4.952, 19.156], [-11.571, 1.99, 19.158], [-3.285, 2.989, 20.502], [-1.624, 5.947, 20.494], [-6.595, 2.989, 20.515], [-4.94, 5.949, 20.512], [-9.908, 2.987, 20.509], [-8.248, 5.946, 20.515], [-13.236, 2.984, 20.492], [-11.569, 5.943, 20.5], [-16.573, 2.985, 20.487], [-14.906, 5.943, 20.489], [-1.624, 3.965, 21.871], [-16.578, 1.007, 21.859], [-4.942, 3.968, 21.9], [-3.288, 1.016, 21.887], [-8.248, 3.97, 21.904], [-6.589, 1.016, 21.908], [-11.568, 3.964, 21.879], [-9.903, 1.011, 21.893], [-14.906, 3.962, 21.859], [-13.236, 1.005, 21.864]]}, "structure_relaxed_in_r2scan": {"lattice_angstrom": [[0.0, 5.92, 0.0], [-16.617, 0.0, 0.0], [-2.721, 0.145, 39.586]], "species": ["Zr", "Zr", "Zr", "Zr", "Zr", "Zr", "Zr", "Zr", "Zr", "Zr", "C", "C", "C", "C", "C", "C", "C", "C", "C", "C", "Zr", "Zr", "Zr", "Zr", "Zr", "Zr", "Zr", "Zr", "Zr", "Zr", "As", "As", "As", "As", "As", "As", "Ga", "Ga", "Ga", "Ga", "In", "In", "In", "As", "As", "As", "As", "In", "Ga", "Ga", "Ga", "Ga", "As", "As", "As", "As", "As", "In", "As", "In", "As", "In", "As", "In", "Ga", "As", "Ga", "As", "Ga", "As", "Ga", "As", "As", "In", "As", "In", "As", "In", "As", "In", "Ga", "As", "Ga", "As", "Ga", "As", "Ga", "As", "As", "In", "As", "In", "As", "In", "As", "In", "Ga", "As", "Ga", "As", "Ga", "As", "Ga", "As", "As", "As", "As", "In", "In", "In", "As", "In", "Ga", "Ga", "Ga", "Ga", "In", "In", "In", "As", "As", "As", "As", "As", "As", "Zr", "Zr", "Zr", "Zr", "Zr", "Zr", "Zr", "Zr", "Zr", "Zr", "C", "C", "C", "C", "C", "C", "C", "C", "C", "C", "Zr", "Zr", "Zr", "Zr", "Zr", "Zr", "Zr", "Zr", "Zr", "Zr", "C", "C", "C", "C", "C", "C", "C", "C", "C", "C", "Zr", "Zr", "Zr", "Zr", "Zr", "Zr", "Zr", "Zr", "Zr", "Zr", "C", "C", "C", "C", "C", "C", "C", "C", "C", "C", "Zr", "Zr", "Zr", "Zr", "Zr", "Zr", "Zr", "Zr", "Zr", "Zr", "C", "C", "C", "C", "C", "C", "C", "C", "C", "C"], "cartesian_positions_angstrom": [[-12.184, 1.846, -16.495], [-15.502, 1.864, -16.476], [-10.514, 4.813, -16.492], [-13.852, 4.816, -16.483], [-8.862, 1.845, -16.473], [-5.544, 1.864, -16.446], [-2.21, 1.868, -16.457], [-0.558, 4.834, -16.451], [-7.191, 4.83, -16.448], [-3.879, 4.839, -16.425], [-12.199, 5.788, -15.02], [-10.528, 2.825, -15.035], [-13.875, 2.827, -15.019], [-8.877, 5.8, -15.005], [-15.505, 5.803, -15.006], [-7.159, 2.839, -14.974], [-5.538, 5.803, -14.944], [-2.198, 5.795, -14.935], [-0.56, 2.887, -14.952], [-3.861, 2.91, -14.915], [-13.844, 0.87, -13.862], [-12.16, 3.794, -13.876], [-8.889, 3.789, -13.856], [-0.516, 0.912, -13.834], [-10.533, 0.814, -13.829], [-15.499, 3.838, -13.83], [-3.876, 0.929, -13.805], [-7.216, 0.904, -13.805], [-5.554, 3.833, -13.776], [-2.204, 3.828, -13.777], [-10.509, 4.712, -11.95], [-8.95, 1.876, -11.755], [-5.561, 1.808, -11.756], [-12.449, 1.915, -11.714], [-15.307, 2.029, -11.741], [-2.06, 1.482, -11.656], [-12.95, 5.306, -11.492], [-7.972, 5.395, -11.485], [-0.021, 5.449, -11.503], [-4.028, 5.501, -11.451], [-10.353, 2.951, -9.567], [-6.141, 2.89, -9.383], [-2.08, 2.931, -9.422], [-4.122, 4.558, -9.238], [-0.053, 4.586, -9.239], [-8.2, 4.497, -9.215], [-12.563, 4.471, -9.198], [-14.653, 2.923, -9.269], [-8.292, 5.937, -7.247], [-12.461, 5.93, -7.249], [-4.134, 5.94, -7.212], [-0.049, 5.946, -7.205], [-10.381, 1.386, -7.374], [-2.088, 1.394, -7.291], [-6.202, 1.35, -7.274], [-14.573, 1.314, -7.246], [-12.462, 4.557, -5.193], [-14.54, 2.96, -5.193], [-8.308, 4.557, -5.193], [-10.385, 2.96, -5.193], [-4.154, 4.557, -5.193], [-6.231, 2.96, -5.193], [-16.617, 4.557, -5.193], [-2.077, 2.96, -5.193], [-12.462, 0.0, -3.116], [-14.54, 1.363, -3.116], [-8.308, 0.0, -3.116], [-10.385, 1.363, -3.116], [-4.154, 0.0, -3.116], [-6.231, 1.363, -3.116], [-16.617, 0.0, -3.116], [-2.077, 1.363, -3.116], [-12.462, 4.557, -1.038], [-14.54, 2.96, -1.038], [-8.308, 4.557, -1.038], [-10.385, 2.96, -1.038], [-4.154, 4.557, -1.038], [-6.231, 2.96, -1.038], [-16.617, 4.557, -1.038], [-2.077, 2.96, -1.038], [-12.462, 0.0, 1.038], [-14.54, 1.363, 1.038], [-8.308, 0.0, 1.038], [-10.385, 1.363, 1.038], [-4.154, 0.0, 1.038], [-6.231, 1.363, 1.038], [-16.617, 0.0, 1.038], [-2.077, 1.363, 1.038], [-12.462, 4.557, 3.116], [-14.54, 2.96, 3.116], [-8.308, 4.557, 3.116], [-10.385, 2.96, 3.116], [-4.154, 4.557, 3.116], [-6.231, 2.96, 3.116], [-16.617, 4.557, 3.116], [-2.077, 2.96, 3.116], [-12.462, 0.0, 5.193], [-14.54, 1.363, 5.193], [-8.308, 0.0, 5.193], [-10.385, 1.363, 5.193], [-4.154, 0.0, 5.193], [-6.231, 1.363, 5.193], [-16.617, 0.0, 5.193], [-2.077, 1.363, 5.193], [-12.475, 4.373, 7.0], [-4.114, 4.394, 7.044], [-8.31, 4.453, 7.157], [-14.62, 2.828, 7.419], [-6.204, 2.82, 7.391], [-10.404, 2.798, 7.39], [0.033, 4.634, 7.475], [-1.911, 2.865, 7.485], [-4.51, 5.787, 8.975], [-12.218, 5.676, 9.0], [-8.326, 5.672, 9.262], [-0.264, 5.176, 10.004], [-5.061, 2.239, 10.002], [-11.346, 2.096, 10.009], [-14.673, 1.812, 10.027], [-1.114, 1.867, 10.219], [-8.272, 1.968, 10.372], [-6.37, 4.821, 10.437], [-10.265, 4.802, 10.45], [-2.983, 4.686, 10.491], [-13.855, 4.667, 10.479], [-8.261, 5.912, 12.425], [-1.602, 5.962, 12.467], [-4.892, 5.914, 12.469], [-3.243, 2.955, 12.507], [-9.911, 2.941, 12.508], [-6.613, 2.936, 12.499], [-16.564, 3.001, 12.485], [-11.637, 5.92, 12.502], [-13.263, 2.972, 12.557], [-14.936, 5.94, 12.553], [-8.258, 3.935, 13.624], [-6.599, 0.972, 13.655], [-9.936, 0.965, 13.66], [-4.911, 3.964, 13.638], [-1.599, 3.96, 13.656], [-3.246, 0.984, 13.659], [-11.595, 3.973, 13.659], [-16.583, 1.058, 13.669], [-13.283, 0.991, 13.69], [-14.906, 3.967, 13.69], [-6.589, 4.943, 15.12], [-4.939, 1.971, 15.129], [-9.919, 4.944, 15.132], [-8.255, 1.951, 15.124], [-3.271, 4.942, 15.136], [-1.614, 1.991, 15.143], [-11.574, 1.973, 15.154], [-14.919, 1.99, 15.165], [-16.583, 4.951, 15.161], [-13.252, 4.944, 15.169], [-14.909, 5.94, 16.424], [-13.242, 2.975, 16.425], [-1.615, 5.94, 16.413], [-16.575, 2.984, 16.422], [-4.94, 5.929, 16.412], [-3.284, 2.977, 16.416], [-8.256, 5.93, 16.406], [-6.595, 2.974, 16.407], [-11.576, 5.928, 16.417], [-9.92, 2.973, 16.412], [-1.624, 3.962, 17.802], [-16.577, 1.007, 17.809], [-4.94, 3.96, 17.79], [-3.285, 1.004, 17.802], [-8.252, 3.955, 17.791], [-6.595, 1.001, 17.801], [-11.574, 3.958, 17.802], [-9.911, 0.999, 17.803], [-14.91, 3.965, 17.807], [-13.241, 1.002, 17.808], [-16.574, 4.957, 19.131], [-14.905, 1.992, 19.13], [-3.282, 4.963, 19.133], [-1.624, 1.997, 19.135], [-6.598, 4.96, 19.14], [-4.939, 1.992, 19.138], [-9.91, 4.956, 19.133], [-8.254, 1.992, 19.136], [-13.24, 4.951, 19.129], [-11.575, 1.989, 19.132], [-3.284, 2.99, 20.473], [-1.622, 5.943, 20.462], [-6.597, 2.991, 20.482], [-4.94, 5.941, 20.473], [-9.908, 2.986, 20.474], [-8.254, 5.944, 20.473], [-13.239, 2.983, 20.459], [-11.572, 5.943, 20.461], [-16.575, 2.983, 20.462], [-14.906, 5.94, 20.455], [-1.621, 3.976, 21.843], [-16.573, 1.014, 21.833], [-4.942, 3.978, 21.867], [-3.29, 1.022, 21.864], [-8.253, 3.971, 21.862], [-6.593, 1.027, 21.878], [-11.574, 3.968, 21.85], [-9.906, 1.015, 21.852], [-14.91, 3.969, 21.831], [-13.237, 1.004, 21.832]]}}, {"contact_face": "(110)", "contact_strains_percent": [2.6, 1.8], "area_angstrom2": 49.2, "formula": "C18As23Ga12In11Zr24", "electron_barrier_eV": -0.17, "hole_barrier_eV": 0.69, "interface_energy_J_per_m2": 0.62, "rough_electron_barriers_at_the_semiconductors_upper_and_lower_faces_from_the_field_in_its_middle_eV": [0.11, -0.45], "k_mesh": [4, 4, 1], "largest_force_eV_per_angstrom": 0.043, "relaxation_settled": true, "thickest_mixed_layer_angstrom": 0.0, "contact_atoms": 42, "contact_atoms_over_3.6_angstrom_from_the_semiconductors": 24, "structure_from_the_learned_potential": {"lattice_angstrom": [[0.0, 5.92, 0.0], [-8.308, 0.0, 0.0], [2.257, -0.047, 35.689]], "species": ["Zr", "Zr", "Zr", "C", "C", "C", "Zr", "Zr", "Zr", "As", "Ga", "Ga", "As", "As", "In", "In", "Ga", "Ga", "As", "As", "As", "In", "As", "In", "Ga", "As", "Ga", "As", "As", "In", "As", "In", "Ga", "As", "Ga", "As", "As", "In", "As", "In", "Ga", "As", "Ga", "As", "As", "As", "In", "In", "Ga", "As", "Ga", "As", "In", "As", "As", "Zr", "Zr", "Zr", "C", "C", "C", "Zr", "Zr", "Zr", "Zr", "Zr", "Zr", "C", "C", "C", "Zr", "Zr", "Zr", "C", "C", "C", "Zr", "Zr", "Zr", "C", "C", "C", "Zr", "Zr", "Zr", "C", "C", "C"], "cartesian_positions_angstrom": [[-3.321, 4.192, -13.806], [-6.092, 2.222, -13.778], [-0.526, 0.291, -13.755], [-1.936, 2.217, -13.549], [-7.477, 4.21, -13.518], [-4.706, 0.228, -13.5], [-0.65, 3.324, -12.084], [-3.289, 1.172, -11.994], [-6.061, 5.148, -11.974], [-7.28, 1.439, -11.462], [-3.729, 3.734, -11.027], [-1.023, 5.984, -10.849], [-4.277, 5.717, -9.76], [-8.162, 4.351, -9.393], [-5.723, 2.567, -9.57], [-1.884, 2.397, -9.459], [-8.301, 5.814, -7.303], [-4.204, 5.968, -7.235], [-6.279, 1.382, -7.284], [-2.059, 1.279, -7.179], [-4.154, 4.557, -5.193], [-6.231, 2.96, -5.193], [-8.308, 4.557, -5.193], [-2.077, 2.96, -5.193], [-4.154, 0.0, -3.116], [-6.231, 1.363, -3.116], [-8.308, 0.0, -3.116], [-2.077, 1.363, -3.116], [-4.154, 4.557, -1.038], [-6.231, 2.96, -1.038], [-8.308, 4.557, -1.038], [-2.077, 2.96, -1.038], [-4.154, 0.0, 1.038], [-6.231, 1.363, 1.038], [-8.308, 0.0, 1.038], [-2.077, 1.363, 1.038], [-4.154, 4.557, 3.116], [-6.231, 2.96, 3.116], [-8.308, 4.557, 3.116], [-2.077, 2.96, 3.116], [-4.154, 0.0, 5.193], [-6.231, 1.363, 5.193], [-8.308, 0.0, 5.193], [-2.077, 1.363, 5.193], [-4.135, 4.472, 7.161], [-0.039, 4.637, 7.337], [-6.317, 3.013, 7.234], [-2.023, 2.922, 7.319], [-3.964, 6.031, 8.989], [-6.124, 1.256, 9.315], [-0.103, 5.789, 9.608], [-2.112, 1.539, 9.545], [-6.211, 3.507, 10.74], [-3.726, 4.893, 11.207], [-0.043, 2.067, 11.7], [-6.53, 6.156, 12.111], [-3.632, 2.069, 12.145], [-1.114, 4.337, 12.214], [-5.152, 1.239, 13.647], [-7.955, 5.175, 13.671], [-2.441, 3.181, 13.716], [-6.614, 3.156, 13.894], [-3.825, 5.167, 13.947], [-1.032, 1.232, 14.0], [-1.058, 4.182, 15.463], [-6.574, 6.128, 15.436], [-3.828, 2.198, 15.436], [-2.447, 6.124, 15.45], [-7.952, 2.21, 15.424], [-5.22, 4.158, 15.397], [-1.05, 1.209, 17.155], [-6.582, 3.182, 17.122], [-3.819, 5.155, 17.143], [-2.429, 3.181, 17.09], [-7.964, 5.16, 17.079], [-5.201, 1.204, 17.082], [-1.04, 4.171, 18.71], [-6.582, 6.146, 18.718], [-3.813, 2.196, 18.714], [-2.432, 6.133, 18.772], [-7.97, 2.192, 18.769], [-5.202, 4.165, 18.771], [-1.044, 1.193, 20.411], [-6.589, 3.195, 20.383], [-3.818, 5.145, 20.41], [-2.426, 3.176, 20.428], [-7.961, 5.16, 20.428], [-5.188, 1.215, 20.44]]}, "structure_relaxed_in_r2scan": {"lattice_angstrom": [[0.0, 5.92, 0.0], [-8.308, 0.0, 0.0], [2.313, 0.004, 35.716]], "species": ["Zr", "Zr", "Zr", "C", "C", "C", "Zr", "Zr", "Zr", "As", "Ga", "Ga", "As", "As", "In", "In", "Ga", "Ga", "As", "As", "As", "In", "As", "In", "Ga", "As", "Ga", "As", "As", "In", "As", "In", "Ga", "As", "Ga", "As", "As", "In", "As", "In", "Ga", "As", "Ga", "As", "As", "As", "In", "In", "Ga", "As", "Ga", "As", "In", "As", "As", "Zr", "Zr", "Zr", "C", "C", "C", "Zr", "Zr", "Zr", "Zr", "Zr", "Zr", "C", "C", "C", "Zr", "Zr", "Zr", "C", "C", "C", "Zr", "Zr", "Zr", "C", "C", "C", "Zr", "Zr", "Zr", "C", "C", "C"], "cartesian_positions_angstrom": [[-3.342, 4.131, -13.817], [-6.122, 2.157, -13.794], [-0.535, 0.249, -13.752], [-1.954, 2.188, -13.563], [-7.496, 4.164, -13.533], [-4.71, 0.161, -13.527], [-0.658, 3.293, -12.112], [-3.348, 1.21, -12.017], [-6.02, 5.059, -12.014], [-7.321, 1.336, -11.508], [-3.533, 3.847, -10.978], [-1.107, 6.013, -10.834], [-4.378, 5.737, -9.755], [-8.209, 4.372, -9.398], [-5.719, 2.646, -9.68], [-1.919, 2.445, -9.391], [-8.282, 5.812, -7.31], [-4.227, 5.989, -7.244], [-6.284, 1.434, -7.331], [-2.058, 1.251, -7.151], [-4.154, 4.557, -5.193], [-6.231, 2.96, -5.193], [-8.308, 4.557, -5.193], [-2.077, 2.96, -5.193], [-4.154, 0.0, -3.116], [-6.231, 1.363, -3.116], [-8.308, 0.0, -3.116], [-2.077, 1.363, -3.116], [-4.154, 4.557, -1.038], [-6.231, 2.96, -1.038], [-8.308, 4.557, -1.038], [-2.077, 2.96, -1.038], [-4.154, 0.0, 1.038], [-6.231, 1.363, 1.038], [-8.308, 0.0, 1.038], [-2.077, 1.363, 1.038], [-4.154, 4.557, 3.116], [-6.231, 2.96, 3.116], [-8.308, 4.557, 3.116], [-2.077, 2.96, 3.116], [-4.154, 0.0, 5.193], [-6.231, 1.363, 5.193], [-8.308, 0.0, 5.193], [-2.077, 1.363, 5.193], [-4.163, 4.463, 7.156], [-0.044, 4.653, 7.328], [-6.341, 2.986, 7.264], [-2.026, 2.95, 7.312], [-4.008, 6.024, 9.003], [-6.215, 1.202, 9.276], [-0.201, 5.784, 9.644], [-2.212, 1.616, 9.553], [-6.177, 3.443, 10.794], [-3.696, 4.96, 11.259], [-0.028, 2.02, 11.729], [-6.465, 6.101, 12.161], [-3.595, 2.115, 12.186], [-1.04, 4.314, 12.248], [-5.114, 1.204, 13.692], [-7.913, 5.145, 13.697], [-2.409, 3.191, 13.774], [-6.568, 3.123, 13.921], [-3.79, 5.148, 13.971], [-0.994, 1.247, 14.029], [-1.027, 4.193, 15.51], [-6.536, 6.109, 15.499], [-3.786, 2.179, 15.48], [-2.414, 6.122, 15.474], [-7.916, 2.189, 15.437], [-5.178, 4.158, 15.452], [-1.019, 1.202, 17.18], [-6.545, 3.174, 17.144], [-3.79, 5.135, 17.154], [-2.397, 3.171, 17.123], [-7.927, 5.15, 17.11], [-5.172, 1.197, 17.105], [-1.006, 4.166, 18.735], [-6.555, 6.14, 18.75], [-3.78, 2.178, 18.729], [-2.397, 6.141, 18.78], [-7.936, 2.183, 18.784], [-5.168, 4.161, 18.793], [-1.014, 1.184, 20.408], [-6.563, 3.2, 20.38], [-3.788, 5.134, 20.394], [-2.396, 3.181, 20.444], [-7.95, 5.148, 20.45], [-5.151, 1.206, 20.46]]}}], "notes_on_the_results": {"notes": ["at electron barriers under 0.17 eV the Fermi level is inside r²SCAN's own conduction band, whose electrons may hold the barrier up", "the search could add or remove atoms at the chemical potentials given, as if from a reservoir, and the interface energy includes what that gained; had the two crystals been their only source, with pure elements left over or the alloy's proportions shifted, the same cells would give 1.43 J/m², or less if those elements reacted in turn", "the calculated gap is 0.2 to 0.4 eV narrower than the measured one"]}, "run_times": ["structure search with the learned potential PET-MAD, 6 runs (88 to 205 atoms): 363 to 950 s each on 16 vCPUs (AMD EPYC, Intel Xeon).", "r²SCAN relaxation in our DFT code (205 atoms): 178 s on 60 vCPUs (Intel Xeon).", "r²SCAN single point in our DFT code (205 atoms): 481 s on 60 vCPUs (Intel Xeon).", "r²SCAN relaxation in our DFT code (88 atoms): 106 s on 16 vCPUs (AMD EPYC).", "r²SCAN single point in our DFT code (88 atoms): 72 s on 16 vCPUs (AMD EPYC)."]}